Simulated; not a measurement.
{"formula": "Hf2Cr3Mn", "space_group": "C2/m", "property": "Bader charges", "method": {"name": "r²SCAN, with Bader's analysis of the density", "program": "our DFT code", "known_error": "In our tests on over 100 crystals, our DFT code's and VASP's mean charges of an element differed by 0.01 e in the median, and by about 0.3 e at most, in perchlorates, where our DFT code's match a calculation with all the electrons."}, "notes": ["A Bader charge is not an oxidation state: in a salt it's usually smaller, and in an alloy it also counts how the atoms share the space.", "Our own script averages the atoms' charges, and gives any maximum of the density on a bond between two like atoms of a non-metal or metalloid to those atoms.", "Electrons between the atoms, as in an electride, count as an atom's unless the density has a maximum there.", "The values leave out spin–orbit coupling.", "The remaining notes are on the crystal's structure and ground state.", "r²SCAN puts the magnetic metals Cr, Fe and Co too low in energy beside many of their compounds, so one that has been made can seem unstable, most of all where that element is among its competing phases.", "A non-collinear magnetic order, of which none was calculated, may be lower.", "r²SCAN can give a metal moments that are too large, or that the real one lacks, and can choose the wrong order."], "values": {"mean_charges_e": {"Hf": 1.12, "Cr": -0.48, "Mn": -0.8}, "mean_basin_volumes_Å3": {"Hf": 15.9, "Cr": 15.8, "Mn": 16.6}}, "structure": {"cell": {"a": 8.68, "b": 5.278, "c": 5.245, "beta": 127.17}, "sites": [["Hf", "4i", 0.3747, 0, 0.6243], ["Cr", "2a", 0, 0, 0], ["Cr", "4e", 0.25, 0.25, 0], ["Mn", "2c", 0, 0, 0.5]], "relaxed_in": "r²SCAN", "starting_structure": "a calculated one from the Alexandria database"}, "ground_state": {"method": "r²SCAN", "program": "our DFT code", "energy_above_hull_meV_per_atom": 61, "magnetic_order": "ferrimagnetic"}, "notes_on_the_results": {"notes": ["The remaining notes are on the crystal's structure and ground state.", "The crystal's relaxation began in space group R-3m with 6 atoms in the primitive cell, and didn't keep that symmetry."]}, "run_times": {"this_property": ["Our DFT code, r²SCAN single point with Bader charges (6 atoms, 945 k-points, spin-polarised): 1.9 min on 16 vCPUs (AMD EPYC)."]}}